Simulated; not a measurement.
{"material": "amorphous Ga₀.₇Hf₀.₃O₁.₆₅ on Si₃Ge", "family": "amorphous insulators on silicon, germanium and other cubic channels", "design": {"channel": "Si3Ge", "host": "Ga", "guest": "Hf", "share": 0.3, "nitrogen": 0}, "what": "one periodic stack of amorphous Ga₀.₇Hf₀.₃O₁.₆₅ and Si₃Ge(001), with two interfaces", "formula": "Ga34Hf15Ge24O97Si64", "method": "A stack is periodic, with two abrupt interfaces on Si₃Ge(001), and has no native oxide, interlayer, hydrogen or fixed charge. The insulator has just enough extra anions to take the electrons of the faces' cut bonds. The channel is an unstrained, ordered cell of eight atoms, and not a random alloy. The insulator was melted and quenched between the faces by the learned potential PET-MAD, with every mass set to 25 u, under restraints that keep the channel whole, its back bonds free of anions, the anions apart and the film unpolarised. Then r²SCAN relaxed it for up to about eight steps at one k-point, with the channel's inner planes held, and lined up the two sides by the potentials at their atoms. The insulator's edges are medians over 6 cells of the glass alone, which PET-MAD quenched and r²SCAN relaxed. They are from PBE0 with 1/ε∞ of exact exchange, in one snapshot of PET-MAD's zero-point and 300 K vibrations. The channel's edges are HSE06's at r²SCAN's lattice, with the valence edge raised as spin–orbit coupling raises r²SCAN's. The code is our DFT code, but for the channel's lattice and spin–orbit shift and the glass's ε∞, which are VASP's.", "check_against_measurements": {"summary": "This method failed its check, against internal photoemission from one group on 12 channels and photoemission from seven groups on silicon. Between channels, a change in the insulator's conduction edge over the channel's valence edge was 0.68 eV off (root mean square), where 0.5 was allowed and predicting no change gives 0.70. A change of insulator was 0.69 eV off for electrons, against 0.64, and 0.87 for holes, against 0.92. Without silica, both were about twice as far off as predicting no change. Against internal photoemission, the conduction edges of insulators other than silica lay 0.5 eV too low on silicon, on average, and 0.5 eV too high on germanium. Barriers for holes were 0.7 eV too high on average, and Al₂O₃'s and HfO₂'s on silicon 0.9 to 2.3 eV too high. Nine of the alloy channels weren't compared, SiGe among them. The channel's gap, which the barrier for electrons subtracts, is unchecked, as are the density, the permittivity and the bonds.", "properties": {}}, "caveats": ["The potential feels no long-range field, and it sets where the ions near the interface end up, and so the interface's dipole. Melting eight pairs again in r²SCAN moved their mean barriers by up to 0.7 eV, and the standard errors leave that out.", "A stack has a gap if r²SCAN gives it over 0.3 eV at its one k-point. The others are averaged in, and the mean is unsound if they are the majority.", "By our own rule, a cell is partly crystallised if its cations' strongest Bragg peak is over half a perfect crystal's. Glassy ones have 0.15 to 0.4 of it, and some lie between.", "The hybrid's gaps of these glasses can miss those of real films by about 2 eV either way. Silica's is 9.9 eV against a measured 8.9 (Afanas'ev and Stesmans, 2000)."], "this_stack": {"electron_barrier_ev": -0.298, "hole_barrier_ev": 4.666, "r2scan_gap_at_one_k_point_ev": 0.402}, "mean_of_all_stacks": {"electron_barrier_ev": 0.221, "hole_barrier_ev": 4.148, "percent_with_a_gap": 50.0}, "partly_crystallised": false, "strongest_bragg_peak_of_the_cations": 0.282, "mean_atom_of_the_channel_faces": {"bonds_to_insulator_anions": 2.0, "bonds_to_insulator_cations": 0.0, "bonds_along_the_face": 0.0, "share_with_under_four_bonds": 0.062}, "largest_force_left_ev_angstrom": 0.042, "quench_ps": 13.8, "structure_from_learned_potential": {"lattice_angstrom": [[10.99, 0.0, 0.0], [0.0, 10.99, 0.0], [0.0, 0.0, 31.859]], "sites_fractional": [["Si", 0.0238, 0.0235, 0.433], ["Si", 0.2299, 0.2327, 0.4266], ["Si", 0.0216, 0.5167, 0.4377], ["Si", 0.2374, 0.7173, 0.4377], ["Si", 0.5083, 0.0282, 0.4314], ["Si", 0.7278, 0.2187, 0.4374], ["Si", 0.5294, 0.5146, 0.429], ["Si", 0.7253, 0.7264, 0.4281], ["Ge", 0.1145, 0.3758, 0.3891], ["Si", 0.3777, 0.1329, 0.3856], ["Ge", 0.1283, 0.8674, 0.394], ["Si", 0.3786, 0.6223, 0.3905], ["Ge", 0.6341, 0.3662, 0.3898], ["Si", 0.8736, 0.1231, 0.3916], ["Ge", 0.6136, 0.8749, 0.39], ["Si", 0.88, 0.6231, 0.3912], ["Si", 0.993, 0.2478, 0.3458], ["Ge", 0.2506, 0.9967, 0.3463], ["Si", 0.0008, 0.7499, 0.3471], ["Ge", 0.2499, 0.4992, 0.3461], ["Si", 0.5029, 0.2539, 0.3441], ["Ge", 0.7494, 0.998, 0.3465], ["Si", 0.4946, 0.7489, 0.3454], ["Ge", 0.756, 0.4991, 0.3459], ["Si", 0.1236, 0.1264, 0.3018], ["Si", 0.3764, 0.3736, 0.3018], ["Si", 0.1236, 0.6264, 0.3018], ["Si", 0.3764, 0.8736, 0.3018], ["Si", 0.6236, 0.1264, 0.3018], ["Si", 0.8764, 0.3736, 0.3018], ["Si", 0.6236, 0.6264, 0.3018], ["Si", 0.8764, 0.8736, 0.3018], ["Si", 0.9986, 0.0014, 0.2597], ["Si", 0.2514, 0.2486, 0.2597], ["Si", 0.9986, 0.5014, 0.2597], ["Si", 0.2514, 0.7486, 0.2597], ["Si", 0.4986, 0.0014, 0.2597], ["Si", 0.7514, 0.2486, 0.2597], ["Si", 0.4986, 0.5014, 0.2597], ["Si", 0.7514, 0.7486, 0.2597], ["Ge", 0.1236, 0.3736, 0.2166], ["Si", 0.3764, 0.1264, 0.2166], ["Ge", 0.1236, 0.8736, 0.2166], ["Si", 0.3764, 0.6264, 0.2166], ["Ge", 0.6236, 0.3736, 0.2166], ["Si", 0.8764, 0.1264, 0.2166], ["Ge", 0.6236, 0.8736, 0.2166], ["Si", 0.8764, 0.6264, 0.2166], ["Si", 0.9986, 0.2486, 0.1725], ["Ge", 0.2514, 0.0014, 0.1725], ["Si", 0.9986, 0.7486, 0.1725], ["Ge", 0.2514, 0.5014, 0.1725], ["Si", 0.4986, 0.2486, 0.1725], ["Ge", 0.7514, 0.0014, 0.1725], ["Si", 0.4986, 0.7486, 0.1725], ["Ge", 0.7514, 0.5014, 0.1725], ["Si", 0.1236, 0.1264, 0.1294], ["Si", 0.3764, 0.3736, 0.1294], ["Si", 0.1236, 0.6264, 0.1294], ["Si", 0.3764, 0.8736, 0.1294], ["Si", 0.6236, 0.1264, 0.1294], ["Si", 0.8764, 0.3736, 0.1294], ["Si", 0.6236, 0.6264, 0.1294], ["Si", 0.8764, 0.8736, 0.1294], ["Si", 0.9988, 0.9997, 0.0865], ["Si", 0.2505, 0.2533, 0.0867], ["Si", 0.0005, 0.501, 0.0859], ["Si", 0.2587, 0.743, 0.0864], ["Si", 0.5034, 0.9932, 0.0872], ["Si", 0.7551, 0.2482, 0.0862], ["Si", 0.5009, 0.4968, 0.0858], ["Si", 0.7496, 0.7501, 0.0846], ["Ge", 0.1115, 0.3625, 0.0416], ["Si", 0.3914, 0.1325, 0.0478], ["Ge", 0.1222, 0.8617, 0.0454], ["Si", 0.3783, 0.6168, 0.0406], ["Ge", 0.6259, 0.3678, 0.0424], ["Si", 0.8808, 0.127, 0.0419], ["Ge", 0.6066, 0.856, 0.0387], ["Si", 0.8846, 0.6336, 0.0417], ["Si", 0.0253, 0.1848, 0.9879], ["Ge", 0.2581, 0.0018, 0.0109], ["Si", 0.0231, 0.7366, 0.9939], ["Ge", 0.223, 0.5128, 0.9977], ["Si", 0.5198, 0.2283, 0.997], ["Ge", 0.7212, 0.0136, 0.0032], ["Si", 0.5199, 0.6886, 0.9878], ["Ge", 0.7537, 0.5035, 0.0007], ["O", 0.2451, 0.2484, 0.8939], ["O", 0.1927, 0.4224, 0.6426], ["O", 0.8022, 0.0261, 0.6446], ["O", 0.5154, 0.9693, 0.7081], ["O", 0.5229, 0.2104, 0.85], ["O", 0.0207, 0.9949, 0.6921], ["Ga", 0.6462, 0.0147, 0.67], ["Ga", 0.0301, 0.4782, 0.5387], ["Ga", 0.6253, 0.5193, 0.757], ["O", 0.9023, 0.1774, 0.7442], ["O", 0.2864, 0.6202, 0.6127], ["O", 0.6027, 0.4167, 0.8037], ["O", 0.9836, 0.4669, 0.4839], ["Ga", 0.1457, 0.2686, 0.6593], ["O", 0.8879, 0.4263, 0.6991], ["O", 0.1572, 0.1192, 0.9949], ["O", 0.4834, 0.4435, 0.4698], ["Ga", 0.937, 0.6921, 0.8589], ["O", 0.6203, 0.1286, 0.9827], ["Ga", 0.7142, 0.5527, 0.571], ["O", 0.98, 0.8164, 0.9539], ["O", 0.0896, 0.6762, 0.8772], ["Ga", 0.2656, 0.9437, 0.7759], ["O", 0.2158, 0.6155, 0.7926], ["O", 0.9688, 0.0988, 0.9486], ["Ga", 0.6872, 0.2096, 0.8665], ["O", 0.141, 0.2871, 0.7176], ["O", 0.8531, 0.6409, 0.5561], ["Hf", 0.7684, 0.8012, 0.5311], ["O", 0.3952, 0.3153, 0.5527], ["Hf", 0.5155, 0.761, 0.8167], ["O", 0.337, 0.3561, 0.7921], ["O", 0.4984, 0.6296, 0.7661], ["O", 0.5865, 0.4361, 0.7082], ["O", 0.7598, 0.9397, 0.7189], ["O", 0.7534, 0.5876, 0.7859], ["Ga", 0.9163, 0.6057, 0.6971], ["O", 0.3195, 0.5033, 0.7126], ["Ga", 0.4962, 0.4268, 0.5246], ["O", 0.0545, 0.2997, 0.9575], ["Hf", 0.0746, 0.2095, 0.9021], ["O", 0.9436, 0.773, 0.7136], ["Ga", 0.8628, 0.4211, 0.9042], ["O", 0.3412, 0.9221, 0.6346], ["Ga", 0.3322, 0.6511, 0.7529], ["O", 0.2737, 0.9723, 0.7119], ["Hf", 0.1739, 0.605, 0.6656], ["O", 0.7293, 0.5445, 0.629], ["O", 0.6293, 0.6957, 0.5613], ["O", 0.3722, 0.7072, 0.8559], ["Hf", 0.8672, 0.4061, 0.6362], ["Ga", 0.8058, 0.2899, 0.5367], ["O", 0.4245, 0.9858, 0.4707], ["O", 0.2851, 0.7487, 0.4852], ["O", 0.9853, 0.9916, 0.481], ["O", 0.918, 0.941, 0.7857], ["O", 0.6578, 0.4141, 0.5444], ["Ga", 0.7517, 0.0929, 0.7481], ["O", 0.4292, 0.4444, 0.8802], ["O", 0.383, 0.5497, 0.5444], ["Ga", 0.9069, 0.1222, 0.6156], ["Ga", 0.4014, 0.0875, 0.7228], ["O", 0.1655, 0.3813, 0.5542], ["O", 0.5417, 0.9295, 0.8451], ["Ga", 0.0043, 0.0429, 0.7468], ["O", 0.1943, 0.107, 0.5279], ["O", 0.7823, 0.2664, 0.4816], ["Ga", 0.512, 0.0728, 0.8176], ["O", 0.2396, 0.1392, 0.64], ["O", 0.9632, 0.69, 0.799], ["Hf", 0.8246, 0.7586, 0.764], ["Ga", 0.5563, 0.843, 0.5812], ["O", 0.7659, 0.0685, 0.877], ["Ga", 0.4595, 0.3635, 0.8292], ["Ga", 0.4612, 0.5181, 0.6803], ["Hf", 0.0377, 0.0069, 0.5406], ["O", 0.6281, 0.6203, 0.4428], ["O", 0.2903, 0.4862, 0.9488], ["O", 0.2779, 0.2928, 0.4696], ["Ga", 0.6873, 0.6953, 0.6562], ["O", 0.6595, 0.9297, 0.5486], ["O", 0.4157, 0.0683, 0.5622], ["Hf", 0.1609, 0.958, 0.6531], ["O", 0.8577, 0.8451, 0.866], ["Ga", 0.2108, 0.7126, 0.8428], ["Ga", 0.2976, 0.3438, 0.7386], ["Ga", 0.8788, 0.8969, 0.678], ["Hf", 0.4237, 0.8342, 0.6812], ["O", 0.8393, 0.5648, 0.8727], ["Ga", 0.2529, 0.2643, 0.524], ["O", 0.6586, 0.1654, 0.7077], ["O", 0.5174, 0.6706, 0.6701], ["O", 0.2855, 0.7231, 0.6994], ["O", 0.8909, 0.1498, 0.5578], ["O", 0.5906, 0.6346, 0.8572], ["Hf", 0.9013, 0.9486, 0.9199], ["O", 0.457, 0.4081, 0.6354], ["O", 0.4048, 0.8224, 0.5576], ["O", 0.0313, 0.0368, 0.8756], ["O", 0.7492, 0.6529, 0.7097], ["O", 0.5302, 0.1243, 0.6407], ["O", 0.1204, 0.6331, 0.9817], ["Hf", 0.5821, 0.2843, 0.6685], ["O", 0.0747, 0.5744, 0.719], ["O", 0.7779, 0.7875, 0.4706], ["Ga", 0.047, 0.9653, 0.8254], ["O", 0.459, 0.7022, 0.942], ["O", 0.8335, 0.7779, 0.6365], ["Hf", 0.9743, 0.7253, 0.5965], ["O", 0.4552, 0.2813, 0.9566], ["O", 0.7594, 0.9454, 0.9553], ["O", 0.6397, 0.6062, 0.9798], ["O", 0.6793, 0.0841, 0.7992], ["O", 0.0041, 0.4138, 0.7857], ["O", 0.1305, 0.6158, 0.4454], ["O", 0.8264, 0.433, 0.9587], ["O", 0.3868, 0.0707, 0.7806], ["O", 0.1099, 0.7819, 0.6392], ["Hf", 0.3309, 0.9678, 0.5232], ["O", 0.6874, 0.8244, 0.798], ["Hf", 0.315, 0.4433, 0.5941], ["Ga", 0.3434, 0.3508, 0.9218], ["O", 0.3797, 0.816, 0.7724], ["O", 0.134, 0.1232, 0.4373], ["Ga", 0.7048, 0.515, 0.84], ["O", 0.7301, 0.2939, 0.6325], ["O", 0.4025, 0.2447, 0.7057], ["O", 0.9847, 0.2564, 0.6408], ["O", 0.5896, 0.8594, 0.6395], ["O", 0.7191, 0.3666, 0.8758], ["O", 0.0449, 0.0192, 0.6077], ["Ga", 0.3868, 0.0847, 0.6164], ["Ga", 0.9789, 0.3319, 0.7386], ["O", 0.9681, 0.3245, 0.8768], ["O", 0.9855, 0.5757, 0.6405], ["O", 0.175, 0.8769, 0.5455], ["O", 0.1814, 0.8656, 0.8203], ["Ga", 0.0621, 0.5634, 0.7785], ["O", 0.0966, 0.6275, 0.5569], ["O", 0.9253, 0.8638, 0.5563], ["Hf", 0.2722, 0.6986, 0.5474], ["Ga", 0.4557, 0.6077, 0.8948], ["Ga", 0.7279, 0.9445, 0.8385], ["O", 0.6194, 0.1186, 0.4467], ["O", 0.1329, 0.0575, 0.7815], ["O", 0.897, 0.4051, 0.5683]]}, "structure_after_r2scan": {"lattice_angstrom": [[10.99, 0.0, 0.0], [0.0, 10.99, 0.0], [0.0, 0.0, 31.859]], "sites_fractional": [["Si", 0.0233, 0.0275, 0.4324], ["Si", 0.2308, 0.2327, 0.4265], ["Si", 0.0204, 0.5203, 0.4364], ["Si", 0.2338, 0.72, 0.4361], ["Si", 0.5081, 0.0303, 0.4309], ["Si", 0.7252, 0.2212, 0.4358], ["Si", 0.5281, 0.5193, 0.4288], ["Si", 0.7245, 0.7278, 0.4275], ["Ge", 0.1147, 0.3765, 0.3897], ["Si", 0.3776, 0.1337, 0.3857], ["Ge", 0.1254, 0.87, 0.394], ["Si", 0.3775, 0.6255, 0.3906], ["Ge", 0.63, 0.369, 0.3899], ["Si", 0.8733, 0.1261, 0.3916], ["Ge", 0.6127, 0.876, 0.3902], ["Si", 0.879, 0.6254, 0.3911], ["Si", 0.9938, 0.2489, 0.3455], ["Ge", 0.2509, 0.9976, 0.346], ["Si", 0.0004, 0.7498, 0.3465], ["Ge", 0.2504, 0.5002, 0.3459], ["Si", 0.5023, 0.2537, 0.3437], ["Ge", 0.7497, 0.999, 0.3463], ["Si", 0.4948, 0.7496, 0.3449], ["Ge", 0.7558, 0.4995, 0.3456], ["Si", 0.1236, 0.1264, 0.3018], ["Si", 0.3764, 0.3736, 0.3018], ["Si", 0.1236, 0.6264, 0.3018], ["Si", 0.3764, 0.8736, 0.3018], ["Si", 0.6236, 0.1264, 0.3018], ["Si", 0.8764, 0.3736, 0.3018], ["Si", 0.6236, 0.6264, 0.3018], ["Si", 0.8764, 0.8736, 0.3018], ["Si", 0.9986, 0.0014, 0.2597], ["Si", 0.2514, 0.2486, 0.2597], ["Si", 0.9986, 0.5014, 0.2597], ["Si", 0.2514, 0.7486, 0.2597], ["Si", 0.4986, 0.0014, 0.2597], ["Si", 0.7514, 0.2486, 0.2597], ["Si", 0.4986, 0.5014, 0.2597], ["Si", 0.7514, 0.7486, 0.2597], ["Ge", 0.1236, 0.3736, 0.2166], ["Si", 0.3764, 0.1264, 0.2166], ["Ge", 0.1236, 0.8736, 0.2166], ["Si", 0.3764, 0.6264, 0.2166], ["Ge", 0.6236, 0.3736, 0.2166], ["Si", 0.8764, 0.1264, 0.2166], ["Ge", 0.6236, 0.8736, 0.2166], ["Si", 0.8764, 0.6264, 0.2166], ["Si", 0.9986, 0.2486, 0.1725], ["Ge", 0.2514, 0.0014, 0.1725], ["Si", 0.9986, 0.7486, 0.1725], ["Ge", 0.2514, 0.5014, 0.1725], ["Si", 0.4986, 0.2486, 0.1725], ["Ge", 0.7514, 0.0014, 0.1725], ["Si", 0.4986, 0.7486, 0.1725], ["Ge", 0.7514, 0.5014, 0.1725], ["Si", 0.1236, 0.1264, 0.1294], ["Si", 0.3764, 0.3736, 0.1294], ["Si", 0.1236, 0.6264, 0.1294], ["Si", 0.3764, 0.8736, 0.1294], ["Si", 0.6236, 0.1264, 0.1294], ["Si", 0.8764, 0.3736, 0.1294], ["Si", 0.6236, 0.6264, 0.1294], ["Si", 0.8764, 0.8736, 0.1294], ["Si", 0.9949, 0.003, 0.0866], ["Si", 0.2466, 0.257, 0.0868], ["Si", 0.9991, 0.5023, 0.086], ["Si", 0.2555, 0.7465, 0.0869], ["Si", 0.5023, 0.9943, 0.0875], ["Si", 0.752, 0.2503, 0.086], ["Si", 0.4982, 0.4988, 0.0862], ["Si", 0.7467, 0.7531, 0.0848], ["Ge", 0.1077, 0.3633, 0.0408], ["Si", 0.3927, 0.1382, 0.0492], ["Ge", 0.1168, 0.8635, 0.0455], ["Si", 0.3736, 0.6194, 0.0418], ["Ge", 0.6218, 0.3711, 0.042], ["Si", 0.8752, 0.1279, 0.0413], ["Ge", 0.6035, 0.8592, 0.0382], ["Si", 0.8806, 0.6358, 0.0427], ["Si", 0.0186, 0.1991, 0.9905], ["Ge", 0.2409, 0.0223, 0.0184], ["Si", 0.0177, 0.7365, 0.9954], ["Ge", 0.2213, 0.5177, 0.9996], ["Si", 0.5149, 0.2321, 0.9972], ["Ge", 0.7164, 0.018, 0.0039], ["Si", 0.5117, 0.6955, 0.9906], ["Ge", 0.7463, 0.5124, 0.0022], ["O", 0.2292, 0.2554, 0.895], ["O", 0.1791, 0.428, 0.6417], ["O", 0.788, 0.0329, 0.6441], ["O", 0.4991, 0.974, 0.7064], ["O", 0.5045, 0.2165, 0.8497], ["O", 0.0052, 0.0011, 0.6915], ["Ga", 0.6314, 0.0217, 0.6689], ["Ga", 0.0237, 0.4824, 0.5371], ["Ga", 0.6016, 0.5219, 0.7587], ["O", 0.8856, 0.1848, 0.7432], ["O", 0.2786, 0.625, 0.6138], ["O", 0.581, 0.4228, 0.8055], ["O", 0.9787, 0.469, 0.4828], ["Ga", 0.1314, 0.2747, 0.6581], ["O", 0.8757, 0.4345, 0.6974], ["O", 0.1568, 0.1376, 0.9946], ["O", 0.4783, 0.4507, 0.4699], ["Ga", 0.9161, 0.7008, 0.8573], ["O", 0.6168, 0.134, 0.9828], ["Ga", 0.7039, 0.5597, 0.5693], ["O", 0.9751, 0.8178, 0.9552], ["O", 0.0683, 0.6803, 0.8755], ["Ga", 0.2468, 0.9516, 0.7766], ["O", 0.1976, 0.6246, 0.7924], ["O", 0.9719, 0.1005, 0.9502], ["Ga", 0.6652, 0.2208, 0.8698], ["O", 0.1249, 0.2941, 0.7163], ["O", 0.844, 0.6474, 0.5556], ["Hf", 0.7616, 0.8081, 0.5297], ["O", 0.3869, 0.3201, 0.5537], ["Hf", 0.4953, 0.768, 0.8196], ["O", 0.3181, 0.3626, 0.7914], ["O", 0.4796, 0.6372, 0.7673], ["O", 0.5703, 0.4408, 0.7091], ["O", 0.7416, 0.9431, 0.7176], ["O", 0.7299, 0.5942, 0.7856], ["Ga", 0.9043, 0.615, 0.6952], ["O", 0.3053, 0.5095, 0.7118], ["Ga", 0.4871, 0.4297, 0.5242], ["O", 0.0358, 0.3088, 0.9565], ["Hf", 0.057, 0.219, 0.9023], ["O", 0.928, 0.7803, 0.7136], ["Ga", 0.8465, 0.4315, 0.9044], ["O", 0.3261, 0.9289, 0.6335], ["Ga", 0.3156, 0.6611, 0.7533], ["O", 0.2571, 0.9778, 0.7118], ["Hf", 0.1629, 0.6106, 0.665], ["O", 0.7174, 0.5504, 0.6275], ["O", 0.6213, 0.7042, 0.5602], ["O", 0.351, 0.7137, 0.8588], ["Hf", 0.8555, 0.4123, 0.6345], ["Ga", 0.7987, 0.2975, 0.5347], ["O", 0.4242, 0.99, 0.4711], ["O", 0.2808, 0.7564, 0.4844], ["O", 0.9808, 0.996, 0.4807], ["O", 0.8978, 0.9519, 0.7841], ["O", 0.6491, 0.4184, 0.5445], ["Ga", 0.7368, 0.0956, 0.7476], ["O", 0.4111, 0.4489, 0.8808], ["O", 0.3746, 0.5547, 0.5448], ["Ga", 0.8932, 0.127, 0.6144], ["Ga", 0.3857, 0.0913, 0.7226], ["O", 0.1572, 0.3851, 0.5538], ["O", 0.5225, 0.9365, 0.8462], ["Ga", 0.9887, 0.0512, 0.7459], ["O", 0.1877, 0.1125, 0.5299], ["O", 0.7774, 0.273, 0.4802], ["Ga", 0.4959, 0.0783, 0.8175], ["O", 0.226, 0.1459, 0.6389], ["O", 0.9412, 0.6963, 0.7972], ["Hf", 0.8008, 0.7631, 0.7626], ["Ga", 0.5476, 0.8528, 0.5786], ["O", 0.744, 0.0802, 0.8769], ["Ga", 0.4365, 0.3688, 0.8301], ["Ga", 0.4481, 0.5243, 0.6801], ["Hf", 0.0303, 0.0133, 0.5395], ["O", 0.629, 0.6219, 0.4441], ["O", 0.2887, 0.4936, 0.9494], ["O", 0.2812, 0.2922, 0.4697], ["Ga", 0.6758, 0.7004, 0.6542], ["O", 0.6541, 0.938, 0.5475], ["O", 0.4114, 0.0677, 0.5616], ["Hf", 0.1463, 0.9642, 0.6529], ["O", 0.8476, 0.8578, 0.8655], ["Ga", 0.1921, 0.721, 0.843], ["Ga", 0.2811, 0.3497, 0.7376], ["Ga", 0.8639, 0.9024, 0.6774], ["Hf", 0.4111, 0.8388, 0.6785], ["O", 0.8194, 0.574, 0.8719], ["Ga", 0.2462, 0.2691, 0.5234], ["O", 0.6434, 0.1698, 0.7074], ["O", 0.5062, 0.6756, 0.6692], ["O", 0.2748, 0.7297, 0.6993], ["O", 0.8817, 0.1574, 0.5571], ["O", 0.5673, 0.6405, 0.8592], ["Hf", 0.9007, 0.9527, 0.9224], ["O", 0.444, 0.4133, 0.6358], ["O", 0.396, 0.827, 0.5566], ["O", 0.0139, 0.0475, 0.8746], ["O", 0.7359, 0.6606, 0.7081], ["O", 0.5147, 0.1318, 0.6404], ["O", 0.1159, 0.6348, 0.9824], ["Hf", 0.5685, 0.2904, 0.6684], ["O", 0.0617, 0.5836, 0.7182], ["O", 0.7765, 0.7921, 0.47], ["Ga", 0.0237, 0.9732, 0.825], ["O", 0.4489, 0.7106, 0.9445], ["O", 0.8227, 0.7838, 0.6354], ["Hf", 0.9663, 0.7317, 0.5949], ["O", 0.4467, 0.2805, 0.9562], ["O", 0.7555, 0.9536, 0.9548], ["O", 0.6304, 0.6123, 0.9814], ["O", 0.6597, 0.0838, 0.7975], ["O", 0.9874, 0.4216, 0.784], ["O", 0.1303, 0.617, 0.4474], ["O", 0.8187, 0.4479, 0.9588], ["O", 0.3708, 0.0755, 0.7804], ["O", 0.0989, 0.7873, 0.6389], ["Hf", 0.323, 0.973, 0.5213], ["O", 0.6716, 0.8277, 0.8006], ["Hf", 0.3038, 0.4491, 0.5936], ["Ga", 0.3311, 0.3528, 0.9235], ["O", 0.3596, 0.8226, 0.7755], ["O", 0.1361, 0.1233, 0.4401], ["Ga", 0.6817, 0.5235, 0.8416], ["O", 0.7177, 0.3007, 0.6333], ["O", 0.3875, 0.2491, 0.7063], ["O", 0.9706, 0.2611, 0.6401], ["O", 0.5764, 0.866, 0.6377], ["O", 0.6971, 0.3775, 0.8785], ["O", 0.0305, 0.0233, 0.6078], ["Ga", 0.3728, 0.0911, 0.6149], ["Ga", 0.9623, 0.3388, 0.7371], ["O", 0.9473, 0.3321, 0.8763], ["O", 0.9735, 0.5818, 0.6395], ["O", 0.1661, 0.8818, 0.545], ["O", 0.1588, 0.8732, 0.8204], ["Ga", 0.0448, 0.5719, 0.7775], ["O", 0.0892, 0.631, 0.5569], ["O", 0.9177, 0.8697, 0.5556], ["Hf", 0.2646, 0.7049, 0.5449], ["Ga", 0.4314, 0.6118, 0.8988], ["Ga", 0.7121, 0.9535, 0.8395], ["O", 0.6186, 0.1205, 0.4471], ["O", 0.1149, 0.065, 0.7814], ["O", 0.8894, 0.4112, 0.5674]]}, "definitions": "The barrier for holes is the channel's valence edge less the insulator's, and that for electrons is the insulator's conduction edge less the channel's. By our own rule, the glass's valence edge passes over one filled level for every 20 anions, which in oxides usually puts it 0.2 to 0.7 eV under the highest, and with nitrogen can put it further. Its conduction edge passes over up to as many empty levels that are spread over fewer than ten atoms.", "run_times": ["r²SCAN and HSE06 on the channel's crystal in our DFT code (8 atoms): 120 s on 16 vCPUs (Intel Xeon).", "melt, quench and vibrations of the glass with PET-MAD, 6 runs (114 atoms): 2,426 to 3,129 s each on 4 vCPUs (AMD EPYC).", "r²SCAN relaxation of the glass in our DFT code, 6 runs (114 atoms): 169 to 341 s each on 16 vCPUs (AMD EPYC, Intel Xeon).", "levels of the glass in our DFT code, once with HSE06 and twice with dielectric-dependent PBE0, 6 runs (114 atoms): 512 to 925 s each on 16 vCPUs (AMD EPYC, Intel Xeon).", "melt and quench of the insulator on the channel with PET-MAD, 10 runs (234 atoms): 522 to 1,609 s each on 16 vCPUs (AMD EPYC, Intel Xeon).", "r²SCAN relaxation of the stack in our DFT code, 10 runs (234 atoms): 173 to 796 s each on 16 vCPUs (AMD EPYC, Intel Xeon)."]}